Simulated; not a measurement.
{"formula": "Hf3Ti4Sn2", "space_group": "C2/m", "property": "Mössbauer parameters", "of": {"nucleus": "119Sn"}, "method": {"name": "r²SCAN", "program": "dft", "known_error": "In our tests its isomer shifts missed 27 measured ones by 0.12 mm/s on average, and its splittings were typically a quarter off, and too large for tin(II)."}, "notes": ["The parameters are for atoms at rest. Velocities are for the γ ray of 23.87 keV. The splitting has the sign of eQVzz, for the excited level's tabulated quadrupole moment Q of −132 mb (Stone, IAEA, INDC(NDS)-0833, 2021).", "The hyperfine field rests on the calculated magnetic order, leaves out its orbital and dipolar parts, and isn't given as a value. At Sb in Pd₂MnSb it was 15% too large (Phys. Rev. C 13, OSTI 7362589).", "The isomer shift is against CaSnO₃ or SnO₂, from the density at the nucleus by a straight line that is fitted to the measured shifts of 27 sites. How well it ranks similar crystals hasn't been tested.", "Spin–orbit coupling is left out, which can move the gradients at and beside Hf and Sn. In our tests it moved some heavy elements' by next to nothing, and Bi's in Bi₂Se₃ by over half.", "The gradients are those of the magnetic state, whose order, uneven filling of the orbitals or slight distortion can give a site a gradient or an asymmetry that the structure's symmetry forbids.", "The remaining notes are on the crystal's structure and ground state.", "r²SCAN can give a metal moments that are too large, or that the real one lacks, and can choose the wrong order."], "caution": "The crystal's structure or ground state is in some doubt; see the notes after the results.", "values": {"sites": {"Sn": {"isomer_shift_mm_per_s": 1.5, "quadrupole_splitting_mm_per_s": -0.32, "Vzz_1e21_V_per_m2": 3.88, "asymmetry": 0.09, "Vzz_axis": "at 85° to its shortest bond (to Hf)", "contact_hyperfine_field_T": null}}}, "structure": {"cell": {"a": 10.076, "b": 4.015, "c": 9.495, "beta": 111.97}, "sites": [["Hf", "2a", 0, 0, 0], ["Hf", "4i", 0.341, 0, 0.4532], ["Ti", "4i", 0.0062, 0, 0.6829], ["Ti", "4i", 0.3314, 0, 0.1076], ["Sn", "4i", 0.3291, 0, 0.7779]], "relaxed_in": "r²SCAN", "starting_structure": "a calculated one from the Alexandria database"}, "ground_state": {"method": "r²SCAN", "program": "dft", "energy_above_hull_meV_per_atom": 66, "magnetic_order": "antiferromagnetic"}, "notes_on_the_results": {"notes": ["At Sn the calculation gives a contact hyperfine field of size 0.1 T.", "By Löwdin's projections, Sn's valence shell holds 1.30 s and 3.28 p electrons, of which the p orbital along the axis of Vzz holds 1.11 electrons, and the two across it 1.09 each on average. These counts move charge from anions to cations, so they compare only between sites with like neighbours, and to about 0.03 electron. In our tests an imbalance of under 0.2 electron followed the gradient poorly. In a few test crystals an s electron was worth about +3.6 mm/s of shift, and a p electron −0.4.", "The remaining notes are on the crystal's structure and ground state.", "In its magnetic order, a distortion shifts atoms by up to 0.01 Å, which is averaged out in the structure that is given."]}, "run_times": {"this_property": ["r²SCAN single point with electric field gradients, 2 runs (18 atoms, spin-polarised): 84 s (270 k-points) and 7.4 min (576 k-points) on 16 vCPUs.", "r²SCAN single point (18 atoms, 270 k-points, spin-polarised): 2.5 min on 16 vCPUs (AMD EPYC).", "Together these used 3.0 vCPU-hours."]}}